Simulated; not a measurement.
{"formula": "Cs4BaNp3O12", "space_group": "Im-3m", "property": "Bader charges", "method": {"name": "r²SCAN+U (U = 1 eV on Np), with Bader's analysis of the density", "program": "our DFT code", "known_error": "In our tests on over 100 crystals, our DFT code's and VASP's mean charges of an element differed by 0.01 e in the median, and by about 0.3 e at most, in perchlorates, where our DFT code's match a calculation with all the electrons."}, "notes": ["Sites are numbered by element in the order of the structure's list, and are given only where an element's atoms differ by 0.05 e or more.", "A Bader charge is not an oxidation state: in a salt it's usually smaller, and in an alloy it also counts how the atoms share the space.", "Our own script averages the atoms' charges, and gives any maximum of the density on a bond between two like atoms of a non-metal or metalloid to those atoms.", "The values leave out spin–orbit coupling.", "The remaining notes are on the crystal's structure and ground state.", "The ground state's moments on neptunium are the spins alone, without the orbital moments that spin–orbit coupling brings. The real moments on neptunium, and their order, may be quite different, or they may vanish.", "With spin–orbit coupling a gap in r²SCAN+U is usually too narrow, so it needn't be nearer the real one than the gap without.", "r²SCAN+U can choose the wrong magnetic order, or give one to a crystal that really has none."], "caution": "The crystal's structure or ground state is in some doubt; see the notes after the results.", "values": {"mean_charges_e": {"Cs": 0.85, "Ba": 1.64, "Np": 2.82, "O": -1.12}, "charges_of_unlike_sites_e": {"O1": -1.17, "O2": -1.07}, "mean_basin_volumes_Å3": {"Cs": 29.6, "Ba": 22.8, "Np": 14.4, "O": 14.5}}, "structure": {"cell": {"a": 8.953}, "sites": [["Cs", "8c", 0.25, 0.25, 0.25], ["Ba", "2a", 0, 0, 0], ["Np", "6b", 0, 0.5, 0.5], ["O", "12d", 0.25, 0, 0.5], ["O", "12e", 0.2896, 0, 0]], "relaxed_in": "r²SCAN+U (U = 1 eV on Np)", "starting_structure": "a calculated one from the Alexandria database"}, "ground_state": {"method": "r²SCAN+U", "program": "our DFT code", "energy_above_hull_meV_per_atom": 49, "magnetic_order": "antiferromagnetic"}, "notes_on_the_results": {"notes": ["The remaining notes are on the crystal's structure and ground state.", "The ground state's band edges weren't searched for again with spin–orbit coupling, so its gap with that may be too wide."]}, "run_times": {"this_property": ["Our DFT code, r²SCAN+U single point with Bader charges (40 atoms, 54 k-points, spin-polarised): 29 s on 16 vCPUs (AMD EPYC)."]}}